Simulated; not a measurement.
{"formula": "Fe", "space_group": "Pm-3n", "property": "orbital make-up of the electronic states", "method": {"name": "r²SCAN, with Löwdin's projections of the states", "program": "our DFT code", "known_error": "In our tests on 61 crystals, our DFT code and VASP agreed within 0.05 eV on a centre and 1 point on a share nine times in ten, but another choice of orbitals often changes a share by 10 to 60% of itself, and typically moves a centre by 0.1 eV, or by 0.3 for an early metal's d and 0.7 for a metal's p."}, "notes": ["Our DFT code projects the states on free atoms' orbitals, made orthogonal by Löwdin's method, and our own script averages over energy, so counts and shares are approximate.", "A shell's centre is the mean energy of the middle 80% of its filled states, over all its element's atoms, and its marks are the means around their 10% and 90% points. Its count includes its share of the bonds, so a formally empty shell has one too.", "Energies are from the Fermi level, and states are counted down to −12 eV. A shell may have gaps between its marks, so its centre is a mean and needn't be a level. Weight in a distant band can pull a mark far out, and the centre too.", "Densities of states are of both spins, and are converged to about 5%, except beside narrow peaks and in dips. Those at the Fermi level are averaged over about 0.1 eV, so beside a steep edge they take in its tail.", "The rest of the states lies in shells that aren't named, such as most elements' outer s, or in no orbital, as between the atoms. Most metals' empty p shells aren't projected on, so their neighbours' counts and shares take in part of that weight.", "The remaining notes are on the crystal's structure and ground state.", "r²SCAN can give a metal moments that are too large, or that the real one lacks, and can choose the wrong order."], "caution": "The crystal's structure or ground state is in some doubt; see the notes after the results.", "structure": {"cell": {"a": 4.58}, "sites": [["Fe", "2a", 0, 0, 0], ["Fe", "6c", 0.25, 0, 0.5]], "relaxed_in": "r²SCAN", "starting_structure": "a calculated one from the Alexandria database"}, "values": {"filled_shells": {"Fe 3d": {"electrons_per_atom": 6.8, "centre_eV": -2.44, "lower_mark_eV": -4.5, "upper_mark_eV": -0.8}}, "states_at_the_fermi_level_per_eV_per_atom": 0.85, "mean_states_per_eV_per_atom_in_ranges_from_the_fermi_level": {"−1.5 to 0 eV": 1.55, "−0.3 to 0 eV": 0.74, "0 to 0.3 eV": 0.6, "0 to 1.5 eV": 0.57}, "shares_at_the_fermi_level_percent": {"Fe 3d": 86, "the rest": 14}, "states_at_the_fermi_level_per_eV_per_atom_of_its_element": {"Fe 3d": 0.73}}, "ground_state": {"method": "r²SCAN", "program": "our DFT code", "energy_above_hull_meV_per_atom": 81, "magnetic_order": "ferromagnetic"}, "notes_on_the_results": {"notes": ["Within 1.5 eV of the Fermi level the density of states, per eV and atom and averaged over about 0.1 eV, is highest (3.58) at −1.40 eV. It stays above half of that from −1.68 to −1.07 eV, which reaches beyond those 1.5 eV. Within 1.5 eV of the Fermi level it is lowest (0.23) at +0.80 eV.", "The remaining notes are on the crystal's structure and ground state.", "Another structure of this formula, a measured one (COD 9006587) in space group Im-3m, lies 81 meV per atom below the crystal."]}, "run_times": {"this_property": ["Our DFT code, r²SCAN single point with density of states (8 atoms, 8×8×8 k-mesh, 14×14×14 k-mesh for the density of states, spin-polarised): 59 s on 4 vCPUs (AMD EPYC)."]}}